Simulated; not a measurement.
{"formula": "CaTeO3", "space_group": "P2_1/c", "property": "Bader charges", "method": {"name": "r²SCAN, with Bader's analysis of the density", "program": "our DFT code", "known_error": "In our tests on over 100 crystals, our DFT code's and VASP's mean charges of an element differed by 0.01 e in the median, and by about 0.3 e at most, in perchlorates, where our DFT code's match a calculation with all the electrons."}, "notes": ["Sites are numbered by element in the order of the structure's list, and are given only where an element's atoms differ by 0.05 e or more.", "A Bader charge is not an oxidation state: in a salt it's usually smaller, and in an alloy it also counts how the atoms share the space.", "Our own script averages the atoms' charges, and gives any maximum of the density on a bond between two like atoms of a non-metal or metalloid to those atoms.", "The values leave out spin–orbit coupling.", "The remaining notes are on the crystal's structure and ground state.", "A real form can lie above another if it is made at high pressure or temperature. DFT can also misrank two forms, as r²SCAN puts rutile above anatase, and hcp Co above bcc.", "The gap in r²SCAN is typically 20 to 30% too narrow, by our tests."], "caution": "The crystal's structure or ground state is in some doubt; see the notes after the results.", "values": {"mean_charges_e": {"Ca": 1.64, "Te": 2.27, "O": -1.3}, "charges_of_unlike_sites_e": {"Te1": 2.3, "Te2": 2.21, "Te3": 2.29, "O1": -1.3, "O2": -1.3, "O3": -1.31, "O4": -1.29, "O5": -1.28, "O6": -1.33, "O7": -1.33, "O8": -1.26, "O9": -1.31}, "mean_basin_volumes_Å3": {"Ca": 12.1, "Te": 23.7, "O": 16.6}}, "structure": {"cell": {"a": 8.51, "b": 5.687, "c": 22.642, "beta": 110.7}, "sites": [["Ca", "4e", 0.0046, 0.1551, 0.3163], ["Ca", "4e", 0.021, 0.2304, 0.0587], ["Ca", "4e", 0.2963, 0.1709, 0.2237], ["Te", "4e", 0.2566, 0.6618, 0.336], ["Te", "4e", 0.3093, 0.2467, 0.4875], ["Te", "4e", 0.3263, 0.7329, 0.1255], ["O", "4e", 0.0771, 0.7405, 0.8589], ["O", "4e", 0.1473, 0.5846, 0.6292], ["O", "4e", 0.154, 0.0707, 0.7757], ["O", "4e", 0.193, 0.0082, 0.0082], ["O", "4e", 0.1631, 0.0216, 0.4976], ["O", "4e", 0.2079, 0.6023, 0.7744], ["O", "4e", 0.2367, 0.046, 0.6454], ["O", "4e", 0.245, 0.2753, 0.4006], ["O", "4e", 0.4689, 0.6582, 0.7046]], "relaxed_in": "r²SCAN", "starting_structure": "a measured one from the Crystallography Open Database"}, "ground_state": {"method": "r²SCAN", "program": "our DFT code", "energy_above_hull_meV_per_atom": 15, "magnetic_order": "none"}, "notes_on_the_results": {"notes": ["The remaining notes are on the crystal's structure and ground state.", "The crystal lies 15 meV per atom above another structure of this formula, in space group P4_3."]}, "run_times": {"this_property": ["Our DFT code, r²SCAN single point with Bader charges (60 atoms, 50 k-points): 72 s on 16 vCPUs (AMD EPYC)."]}}